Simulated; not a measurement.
{"formula": "KTlCaCl6", "space_group": "P-31c", "property": "refractive index and optical absorption", "method": {"name": "r²SCAN+rVV10 by independent particles, moved to HSE06's gap, without excitons, local fields, phonons or spin–orbit coupling", "program": "dft", "known_error": "In our tests on 54 crystals with direct gaps over 1.2 eV, it missed the refractive index measured below the gap by 3% on average, while Abbe numbers were about a quarter too high, and absorption near the edge was often only half the measured."}, "notes": ["If p, d or f levels of Tl form a band edge, spin–orbit coupling mixes them, which can brighten a weak or forbidden transition, though not one that parity forbids.", "The onsets share the error of HSE06's gap. In our tests on 150 semiconductors to which it gave 1 to 4 eV, HSE06 missed the measured gap by 0.3 eV on average, and was up to about 1 eV too narrow in ionic ones.", "The remaining notes are on the crystal's structure and ground state.", "The gap of a halide in r²SCAN+rVV10 is typically 25 to 35% too narrow, by our tests."], "values": {"refractive_index_at_long_wavelengths": 1.74, "electronic_permittivity": 3.02, "refractive_index_at_589_nm": 1.78, "refractive_index_at_589_nm_by_polarisation": {"across c": 1.79, "along c": 1.77}, "birefringence_at_long_wavelengths": 0.019, "birefringence_at_589_nm": 0.023, "abbe_number": 22, "onset_of_direct_absorption_at_1_per_μm_eV": 3.92, "onset_above_band_gap_eV": 0.04, "onset_of_direct_absorption_at_10_per_μm_eV": 4.08, "direct_absorption_at_589_nm_per_μm": 0, "efficiency_of_an_ideal_solar_cell_0.5_μm_thick_by_direct_absorption_percent": 0.1}, "structure": {"cell": {"a": 6.934, "c": 13.007}, "sites": [["K", "2b", 0, 0, 0], ["Tl", "2c", "1/3", "2/3", 0.25], ["Ca", "2d", "2/3", "1/3", 0.25], ["Cl", "12i", 0.0137, 0.3751, 0.134]], "relaxed_in": "r²SCAN+rVV10", "starting_structure": "a calculated one from the Alexandria database"}, "ground_state": {"method": "r²SCAN+rVV10", "program": "dft", "energy_above_hull_meV_per_atom": 14, "magnetic_order": "none"}, "notes_on_the_results": {"notes": ["Every transition is moved up by 0.83 eV, which makes the least direct gap 3.89 eV, as in HSE06. That is also its band gap, to within 0.02 eV.", "The transition across r²SCAN+rVV10's least direct gap, at Γ, is weak: its Kane energy 2|p|²/m is 0.11 eV, as a mean over polarisations (0.16 across c and 0.00 along c). That is summed over the 2 transitions within about 0.03 eV of the lowest. The first transition at that point whose mean Kane energy is 1 eV or more lies 0.29 eV higher.", "The polarisations' onsets lie close together: their spread, from where one reaches 1 per μm to where all do, is 0.03 eV.", "Up to 11 eV, the mean ε₂, smoothed by 0.1 eV, has peaks of 1.9 at 4.7 eV, 7.7 at 6.1 eV and 5.9 at 9.1 eV."]}, "run_times": {"this_property": ["HSE06 single point with band energies (18 atoms, 12 k-points, bands at 4 k-points): 61 s on 16 vCPUs (Intel Xeon).", "r²SCAN+rVV10 single point with independent-particle optics (18 atoms, 48 k-points, 179 bands, k·p interpolation between the k-points): 2.8 min on 4 vCPUs (Intel Xeon).", "r²SCAN+rVV10 single point with independent-particle optics (18 atoms, 48 k-points, 1 k-point for the optics, 50 empty bands): 49 s on 4 vCPUs (Intel Xeon).", "Together these used 31 vCPU-minutes."]}}